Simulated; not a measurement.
{"subject": "Diffusion of Ru as an interstitial along the (11-21) twin boundary of TaN (WC type)", "series": ["Interstitials diffusing along the (11-21) twin boundary of TaN (WC type), in which the moving element changes", "Diffusion of Ru as an interstitial along grain boundaries of TaN (WC type), in which the boundary changes"], "method": "Plane-wave PAW r²SCAN, at a cutoff of 510 eV, with no spin–orbit coupling, zero-point energy, tunnelling or entropy. The periodic cell has 176 sites and one defect, 8.2 Å from its images. Its size is fixed, as are the atoms at its second boundary, 14.7 Å away. The perfect crystal's cell has 128 sites, and meshes that are about as dense. The perfect crystal's lowest form was also relaxed in r²SCAN in a cell of 432 sites. That changes its lowest energy by -0.20 eV in r²SCAN, and the segregation energies count from there. PBEsol and RPBE take r²SCAN's change. The perfect crystal's barriers are still the smaller cell's. A learned potential proposed the defect's forms and the hops between them, some of several atoms at once, within about 4.5 Å of the boundary. An optimiser of ours then relaxed on r²SCAN's forces the forms that might be lowest, and the forms and saddles of the lowest routes, aiming at 0.03 eV/Å, on 6 k-points and with a Gaussian smearing of 0.25 eV. Those runs had no spin. For some lesser hop it found only a path that stays under the route's top, and no saddle. Hops in which atoms pass from site to site in a ring round the cell were left out. Each relaxed hop was traced from end to end, in steps that move no atom by more than about 1 Å, so a short one may have no points but its ends and its top. No frequencies were calculated. Each energy is a single point on 31 k-points, with a search for lower electronic states, extrapolated from a smearing of 0.15 eV. There the program solves a few k-points and interpolates to the rest, and the search's trials take a coarser mesh. The other methods are such single points on r²SCAN's deciding structures, on 31 k-points, scaled to their own volume of TaN: PBEsol (480 eV, lengths × 0.9954) and RPBE (480 eV, lengths × 1.0098). Lengths, charges and moments are r²SCAN's. A route is a chain of hops that carries Ru on without end, at least partly along the named direction, and its migration barrier is its highest point over that defect's lowest form. Each migration barrier counts from the lowest state in its own cell, so where the boundary binds the mover it can have a higher one than the crystal and still carry more.", "known_errors": "In random cases without a gap, a second search, twice as hard and on another potential, changed the easiest direction's value by 0.03 eV on average (2% of the mean value), and by over 0.1 eV in 4 of 32, and the other direction's by 0.02 eV on average (1% of the mean value), and by over 0.1 eV in 3 of 32. In tests, mostly of metals' grain boundaries, a new search in a cell of about twice the area changed the easiest direction's value by 0.15 eV on average (8% of the mean value), and by over 0.1 eV in 7 of 12, and the other direction's by 0.13 eV on average (6% of the mean value), and by over 0.1 eV in 3 of 11. One ordered boundary or interface at 0 K isn't a real one, which is more disordered and has many routes. ", "lab_check": "Too few measurements could be compared to pass or fail our migration barriers in conducting compounds. The mean error of r²SCAN was 1.56 eV for 3 loosely measured activation energies of guests in films of TiN (205% of their size, with all of ours too high). Such measurements disagree widely, and a film may have open gaps between its grains.", "clean_boundary": {"method": "r²SCAN", "crystal": "WC type", "disorientation_deg": 78.97, "energy_J_m2": 2.446, "excess_volume_A": 0.28, "roomiest_hole_radius_A": 1.85, "roomiest_hole_radius_in_the_bulk_A": 1.84, "repeat_in_coincidence_cells": 1, "found_by": "A search of 649 trials on interatomic potentials, ranked by the learned PET-MAD, varied the grains' slide, the boundary's number of atoms and its repeat, at the crystal's composition. r²SCAN relaxed the lowest candidates, and this is the lowest of those that ended soundly, or the simplest that ties with it."}, "doubts": ["Some of these results are doubtful; see the notes after them."], "in_the_perfect_crystal": [{"defect": "Ru as an interstitial", "searched": {"PET-MAD": {"starts": 31, "forms": 4, "paths": 116}, "r²SCAN": {"forms": 2, "paths": 7, "further_tops_looked_at": 3}}, "forms": [{"form": "A", "Ru": {"neighbours_A": {"N": [1.92, 2.01, 2.12], "Ta": [2.3, 2.3, 2.43, 2.43, 2.51, 2.51]}, "next_atom_beyond_those_A": 3.22, "Voronoi_volume_A3": 9.5, "Bader_charge_e": -0.64}, "over_the_lowest_form_eV": {"r²SCAN": 0.0}}, {"form": "B", "Ru": {"neighbours_A": {"N": [1.95], "Ta": [2.35, 2.39, 2.39, 2.43, 2.43, 2.46]}, "next_atom_beyond_those_A": 2.98, "Voronoi_volume_A3": 11.9, "Bader_charge_e": -0.79, "moment_muB": 0.13}, "antisites": ["Ru on N"], "atoms_between_sites": ["N"], "host_atoms_well_off_their_sites": 1, "over_the_lowest_form_eV": {"r²SCAN": 1.57}}], "main_hops": [{"hop": 1, "between_forms": ["A", "A"], "atoms_that_move_A": [["N", 1.03]], "N_at_the_top": {"neighbours_A": {"Ru": [1.95], "Ta": [1.98, 2.08]}, "next_atom_beyond_those_A": 2.34, "Voronoi_volume_A3": 10.1, "Bader_charge_e": -1.5}, "top_over_its_two_ends_eV": {"r²SCAN": [0.29, 0.29]}, "top_over_the_lowest_form_eV": {"r²SCAN": 0.29}}, {"hop": 2, "between_forms": ["B", "A"], "atoms_that_move_A": [["N", 1.83], ["Ru", 1.73]], "Ru_at_the_top": {"neighbours_A": {"N": [2.04, 2.13, 2.21], "Ta": [2.31, 2.32, 2.36, 2.36]}, "next_atom_beyond_those_A": 2.73, "Voronoi_volume_A3": 10.6, "Bader_charge_e": -0.69}, "top_over_its_two_ends_eV": {"r²SCAN": [0.53, 2.1]}, "top_over_the_lowest_form_eV": {"r²SCAN": 2.1}}], "lowest_route_in_any_direction": {"hops_in_a_repeat": 3, "repeat_A": 2.93, "highest_hop": 2, "migration_barrier_eV": {"r²SCAN": 2.1, "PBEsol": 2.0, "RPBE": 1.95}}}], "structures": {"of": "Ru as an interstitial, at the boundary, relaxed in r²SCAN", "cell_A": [[5.0862, 6.4738, 0.0], [-5.0862, 6.4738, 0.0], [0.0, 0.0, 29.3503]], "boundary_at_z_A": 14.68, "symbols": "N Ta N N Ta N Ta N N Ta N Ta N N Ta N Ta N N Ta Ta N Ta N Ta N Ta N Ta N Ta N Ta N Ta N Ta N Ta N Ta N Ta N Ta N Ta N Ta N Ta N Ta N Ta N Ta N Ta Ta N Ta N Ta N Ta N Ta N Ta N Ta N Ta N Ta N Ta N Ta N Ta N Ta N Ta N Ta N Ta N Ta N Ta N Ta N Ta Ta N Ta N Ta N Ta N Ta N Ta N Ta N Ta N Ta N Ta N Ta N Ta N Ta N Ta N Ta N Ta N Ta N Ta N Ta N Ta Ta N Ta N Ta N Ta N Ta N Ta N Ta N Ta N Ta N Ta N Ta N Ta N Ta N Ta N Ta N Ta N Ta N Ta N Ta N Ta Ru", "lowest_form_A": [[0.0, 4.42, 0.0], [1.46, 3.14, 0.83], [-0.19, 1.8, 1.52], [0.19, 1.8, 27.83], [-1.46, 3.14, 28.52], [-2.54, 7.65, 0.0], [-1.08, 6.38, 0.83], [-2.73, 5.04, 1.52], [-2.36, 5.04, 27.83], [-4.0, 6.38, 28.52], [2.54, 7.65, 0.0], [4.0, 6.38, 0.83], [2.36, 5.04, 1.52], [2.73, 5.04, 27.83], [1.08, 6.38, 28.52], [-0.0, 10.89, 0.0], [1.46, 9.62, 0.83], [-0.19, 8.28, 1.52], [0.19, 8.28, 27.83], [-1.46, 9.62, 28.52], [-1.03, 3.8, 2.06], [-0.19, 5.75, 2.72], [1.52, 4.48, 3.39], [-0.19, 3.18, 4.03], [-1.03, 5.13, 4.68], [-0.18, 0.61, 5.33], [-1.03, 2.56, 5.98], [-0.19, 4.51, 6.62], [1.51, 3.22, 7.27], [-0.19, 1.94, 7.92], [-1.04, 3.89, 8.57], [-0.2, 5.84, 9.23], [-1.05, 1.31, 9.85], [-0.2, 3.27, 10.48], [1.5, 1.98, 11.13], [-0.22, 0.67, 11.83], [-1.07, 2.6, 12.41], [-0.02, 4.38, 12.94], [1.62, 3.22, 13.75], [0.58, 1.99, 14.91], [-1.02, 4.54, 14.6], [0.23, 4.72, 16.29], [1.07, 2.7, 16.78], [0.22, 0.74, 17.54], [-1.51, 2.03, 18.18], [0.19, 3.3, 18.81], [1.04, 1.36, 19.47], [0.2, 5.87, 20.14], [1.04, 3.92, 20.78], [0.19, 1.96, 21.43], [-1.51, 3.24, 22.08], [0.19, 4.53, 22.73], [1.03, 2.58, 23.37], [0.18, 0.62, 24.02], [1.03, 5.15, 24.67], [0.19, 3.19, 25.32], [-1.52, 4.49, 25.96], [0.19, 5.76, 26.62], [1.03, 3.8, 27.29], [-3.58, 7.04, 2.06], [-2.73, 8.99, 2.72], [-1.03, 7.71, 3.39], [-2.73, 6.42, 4.03], [-3.57, 8.37, 4.68], [-2.73, 3.84, 5.33], [-3.58, 5.8, 5.98], [-2.73, 7.75, 6.62], [-1.04, 6.46, 7.27], [-2.73, 5.17, 7.92], [-3.58, 7.12, 8.56], [-2.73, 9.08, 9.2], [-3.57, 4.56, 9.87], [-2.73, 6.49, 10.52], [-1.02, 5.23, 11.21], [-2.74, 3.95, 11.81], [-3.6, 5.89, 12.5], [-2.74, 7.91, 12.92], [-1.36, 7.24, 14.3], [-2.85, 5.35, 14.44], [-4.06, 6.52, 15.57], [-2.26, 7.84, 16.2], [-1.47, 5.91, 16.99], [-2.38, 4.02, 17.64], [-4.04, 5.26, 18.2], [-2.36, 6.55, 18.87], [-1.51, 4.58, 19.51], [-2.35, 9.11, 20.12], [-1.5, 7.16, 20.79], [-2.36, 5.2, 21.44], [-4.05, 6.49, 22.08], [-2.36, 7.77, 22.73], [-1.51, 5.82, 23.38], [-2.36, 3.86, 24.02], [-1.51, 8.38, 24.67], [-2.36, 6.43, 25.32], [-4.06, 7.72, 25.96], [-2.36, 9.0, 26.62], [-1.51, 7.04, 27.29], [1.51, 7.04, 2.06], [2.36, 8.99, 2.72], [4.06, 7.71, 3.39], [2.36, 6.42, 4.03], [1.51, 8.37, 4.68], [2.36, 3.84, 5.33], [1.51, 5.8, 5.98], [2.36, 7.75, 6.62], [4.05, 6.46, 7.27], [2.35, 5.18, 7.92], [1.5, 7.12, 8.57], [2.35, 9.08, 9.22], [1.5, 4.56, 9.87], [2.33, 6.51, 10.53], [4.04, 5.21, 11.15], [2.36, 3.96, 11.78], [1.44, 5.89, 12.55], [2.34, 7.88, 13.09], [3.96, 6.43, 13.7], [2.52, 5.23, 14.64], [1.09, 6.56, 15.6], [2.55, 7.75, 16.52], [3.58, 5.91, 16.88], [2.76, 3.96, 17.48], [1.04, 5.24, 18.18], [2.75, 6.53, 18.85], [3.58, 4.58, 19.48], [2.74, 9.1, 20.14], [3.58, 7.15, 20.78], [2.73, 5.2, 21.43], [1.04, 6.48, 22.08], [2.73, 7.77, 22.73], [3.58, 5.82, 23.38], [2.73, 3.86, 24.02], [3.57, 8.38, 24.67], [2.73, 6.43, 25.32], [1.03, 7.72, 25.96], [2.73, 9.0, 26.63], [3.57, 7.04, 27.29], [-1.03, 10.27, 2.06], [-0.19, 12.23, 2.72], [1.52, 10.95, 3.39], [-0.19, 9.65, 4.03], [-1.03, 11.61, 4.68], [-0.18, 7.08, 5.33], [-1.03, 9.03, 5.98], [-0.18, 10.98, 6.62], [1.51, 9.7, 7.27], [-0.19, 8.41, 7.92], [-1.04, 10.36, 8.56], [-0.19, 12.31, 9.21], [-1.03, 7.78, 9.86], [-0.18, 9.74, 10.48], [1.49, 8.45, 11.18], [-0.18, 7.19, 11.81], [-1.05, 9.15, 12.4], [-0.18, 11.05, 13.05], [1.5, 9.78, 13.8], [0.23, 8.54, 15.05], [-1.37, 9.84, 15.56], [0.18, 11.15, 16.31], [1.11, 9.18, 16.9], [0.19, 7.2, 17.56], [-1.5, 8.49, 18.16], [0.19, 9.77, 18.83], [1.04, 7.82, 19.49], [0.19, 12.35, 20.14], [1.03, 10.39, 20.79], [0.19, 8.44, 21.43], [-1.51, 9.72, 22.08], [0.18, 11.01, 22.73], [1.03, 9.05, 23.38], [0.18, 7.1, 24.02], [1.03, 11.62, 24.67], [0.19, 9.67, 25.32], [-1.52, 10.96, 25.96], [0.19, 12.23, 26.62], [1.03, 10.28, 27.29], [-1.36, 2.0, 15.18]], "top_of_the_easiest_route_A": [[0.0, 4.42, 0.0], [1.46, 3.14, 0.83], [-0.19, 1.8, 1.52], [0.19, 1.8, 27.83], [-1.46, 3.14, 28.52], [-2.54, 7.65, 0.0], [-1.08, 6.38, 0.83], [-2.73, 5.04, 1.52], [-2.36, 5.04, 27.83], [-4.0, 6.38, 28.52], [2.54, 7.65, 0.0], [4.0, 6.38, 0.83], [2.36, 5.04, 1.52], [2.73, 5.04, 27.83], [1.08, 6.38, 28.52], [0.0, 10.89, 0.0], [1.46, 9.62, 0.83], [-0.19, 8.28, 1.52], [0.19, 8.28, 27.83], [-1.46, 9.62, 28.52], [-1.05, 3.8, 2.06], [-0.21, 5.76, 2.73], [1.48, 4.48, 3.38], [-0.23, 3.19, 4.04], [-1.08, 5.14, 4.68], [-0.25, 0.62, 5.33], [-1.11, 2.57, 5.98], [-0.27, 4.52, 6.62], [1.41, 3.24, 7.27], [-0.3, 1.95, 7.92], [-1.16, 3.9, 8.57], [-0.32, 5.86, 9.21], [-1.19, 1.34, 9.88], [-0.36, 3.29, 10.52], [1.34, 2.0, 11.13], [-0.4, 0.75, 11.81], [-1.27, 2.69, 12.53], [-0.33, 4.66, 13.04], [1.31, 3.25, 13.67], [-0.32, 2.02, 14.31], [-1.37, 3.21, 15.58], [0.31, 4.62, 16.37], [1.16, 2.73, 16.98], [0.43, 0.77, 17.45], [-1.36, 1.98, 18.2], [0.31, 3.3, 18.92], [1.2, 1.33, 19.47], [0.3, 5.86, 20.16], [1.15, 3.9, 20.81], [0.3, 1.94, 21.43], [-1.42, 3.23, 22.09], [0.27, 4.52, 22.74], [1.11, 2.56, 23.38], [0.25, 0.61, 24.02], [1.08, 5.14, 24.68], [0.23, 3.18, 25.32], [-1.48, 4.48, 25.97], [0.21, 5.76, 26.62], [1.05, 3.8, 27.29], [-3.59, 7.04, 2.06], [-2.76, 8.99, 2.73], [-1.06, 7.72, 3.38], [-2.77, 6.42, 4.04], [-3.63, 8.38, 4.68], [-2.79, 3.85, 5.33], [-3.65, 5.81, 5.97], [-2.81, 7.76, 6.62], [-1.13, 6.47, 7.27], [-2.84, 5.19, 7.92], [-3.7, 7.14, 8.56], [-2.85, 9.09, 9.2], [-3.72, 4.57, 9.88], [-2.87, 6.53, 10.47], [-1.2, 5.23, 11.16], [-2.92, 4.0, 11.89], [-3.82, 6.0, 12.39], [-2.84, 7.86, 12.98], [-1.26, 6.5, 13.79], [-2.18, 5.15, 15.13], [-3.7, 6.62, 15.47], [-1.46, 7.43, 15.74], [-1.31, 5.83, 16.92], [-2.23, 3.89, 17.57], [-3.88, 5.23, 18.14], [-2.19, 6.52, 18.8], [-1.38, 4.55, 19.52], [-2.22, 9.08, 20.11], [-1.39, 7.14, 20.77], [-2.26, 5.19, 21.43], [-3.96, 6.47, 22.07], [-2.27, 7.76, 22.72], [-1.44, 5.81, 23.37], [-2.3, 3.85, 24.02], [-1.46, 8.38, 24.67], [-2.31, 6.42, 25.31], [-4.03, 7.72, 25.97], [-2.33, 8.99, 26.62], [-1.5, 7.04, 27.29], [1.5, 7.04, 2.06], [2.33, 8.99, 2.73], [4.03, 7.72, 3.38], [2.31, 6.43, 4.04], [1.46, 8.38, 4.68], [2.3, 3.85, 5.33], [1.44, 5.81, 5.98], [2.27, 7.76, 6.63], [3.96, 6.48, 7.27], [2.25, 5.19, 7.92], [1.39, 7.14, 8.57], [2.22, 9.1, 9.24], [1.37, 4.57, 9.85], [2.2, 6.52, 10.51], [3.88, 5.24, 11.17], [2.2, 3.94, 11.77], [1.35, 5.88, 12.45], [2.23, 7.74, 13.04], [3.89, 6.55, 13.83], [2.22, 5.14, 14.22], [1.42, 6.28, 15.69], [2.86, 7.84, 16.36], [3.85, 5.92, 16.92], [2.92, 3.99, 17.57], [1.21, 5.23, 18.27], [2.88, 6.52, 18.88], [3.73, 4.56, 19.47], [2.85, 9.08, 20.14], [3.7, 7.13, 20.79], [2.84, 5.18, 21.43], [1.13, 6.47, 22.09], [2.81, 7.76, 22.73], [3.65, 5.8, 23.38], [2.79, 3.85, 24.02], [3.63, 8.37, 24.67], [2.77, 6.42, 25.32], [1.06, 7.72, 25.96], [2.75, 8.99, 26.62], [3.59, 7.04, 27.29], [-1.05, 10.27, 2.06], [-0.21, 12.23, 2.73], [1.48, 10.95, 3.38], [-0.23, 9.66, 4.04], [-1.08, 11.62, 4.68], [-0.25, 7.09, 5.33], [-1.11, 9.04, 5.98], [-0.27, 11.0, 6.62], [1.41, 9.71, 7.28], [-0.29, 8.43, 7.92], [-1.15, 10.38, 8.57], [-0.32, 12.33, 9.22], [-1.16, 7.8, 9.85], [-0.33, 9.76, 10.53], [1.36, 8.49, 11.22], [-0.37, 7.16, 11.76], [-1.2, 9.12, 12.45], [-0.42, 11.16, 13.15], [1.46, 10.55, 14.12], [-2.99, 9.09, 15.35], [-1.33, 10.3, 15.13], [0.46, 11.16, 16.15], [1.2, 9.1, 16.8], [0.39, 7.18, 17.57], [-1.33, 8.47, 18.09], [0.33, 9.75, 18.79], [1.16, 7.8, 19.48], [0.33, 12.33, 20.11], [1.14, 10.37, 20.77], [0.29, 8.42, 21.42], [-1.41, 9.7, 22.08], [0.27, 11.0, 22.72], [1.1, 9.04, 23.37], [0.25, 7.09, 24.02], [1.08, 11.61, 24.67], [0.23, 9.66, 25.31], [-1.48, 10.95, 25.97], [0.21, 12.23, 26.62], [1.05, 10.27, 27.29], [0.63, 8.16, 14.21]]}, "notes_on_the_results": {"doubts": ["For Ru as an interstitial, at the boundary: its lowest form also has Ta of the clean cell over 0.7 Å from any site, as when the guest pushes an atom aside or takes its place. The relaxed hops of its routes don't pass that form, so its barriers assume equilibrium between the forms, and leaving it may take more.", "For Ru as an interstitial, at the boundary: its highest hop along [11-2-6] moves 4 atoms at once, by 6.7 Å in all, in a cell only 8.2 Å wide, so its barrier may depend on that width.", "For Ru as an interstitial, in the perfect crystal: its route in any direction passes a form with an atom on another element's site, and such routes weren't sought systematically.", "The migration barrier in the easiest direction may be too high, as a route that might be lower wasn't finished.", "The migration barrier along [1-100] may be too high, as a route that might be lower wasn't finished."]}, "run_times": ["search for forms and paths on the learned potential PET-MAD (177 atoms): 10,125 s on 16 vCPUs (AMD EPYC).", "r²SCAN relaxations of forms, paths and saddles in the DFT code, 25 runs (177 atoms): 26 to 446 s each on one H100.", "force constants on the learned potential PET-MAD, from which DFT's optimiser starts, 23 runs (177 atoms): 40 to 254 s each on 8 vCPUs (AMD EPYC, AMD EPYC 9755, Intel Xeon).", "search for forms and paths on the learned potential PET-MAD, 29 runs (129 to 177 atoms): 2 to 3,196 s each on 8 vCPUs (AMD EPYC, Intel Xeon).", "r²SCAN single point, with a search for lower electronic states, in the DFT code, 21 runs (129 to 433 atoms): 38 to 122 s each on one H100.", "PBEsol stresses of the perfect crystal, for its lattice, in the DFT code (2 atoms): 7 s on 16 vCPUs (AMD EPYC).", "PBEsol single point, with a search for lower electronic states, in the DFT code, 6 runs (129 to 177 atoms): 30 to 50 s each on one H100.", "RPBE stresses of the perfect crystal, for its lattice, in the DFT code (2 atoms): 10 s on 16 vCPUs (AMD EPYC).", "RPBE single point, with a search for lower electronic states, in the DFT code, 6 runs (129 to 177 atoms): 30 to 44 s each on one H100.", "r²SCAN single point, with a search for lower electronic states, in the DFT code, 2 runs (128 to 176 atoms): 491 to 1,154 s each on 16 vCPUs (AMD EPYC, Intel Xeon).", "PBEsol single point, with a search for lower electronic states, in the DFT code, 2 runs (128 to 176 atoms): 308 to 2,085 s each on 16 vCPUs (AMD EPYC, AMD EPYC 9755).", "RPBE single point, with a search for lower electronic states, in the DFT code, 2 runs (128 to 176 atoms): 261 to 969 s each on 16 vCPUs (AMD EPYC, Intel Xeon 6975P-C).", "r²SCAN relaxations of forms, paths and saddles in the DFT code, 18 runs (129 atoms): 277 to 9,023 s each on 8 vCPUs (AMD EPYC 9755).", "r²SCAN relaxation (129 atoms): 410 s on 8 vCPUs (AMD EPYC 9755).", "r²SCAN relaxation (433 atoms): 55 s on one H100."]}